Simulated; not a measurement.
{"formula": "KYTeSe", "space_group": "R3m", "property": "refractive index and optical absorption", "method": {"name": "r²SCAN+rVV10 by independent particles, moved to HSE06's gap, without excitons, local fields, phonons or spin–orbit coupling", "program": "dft", "known_error": "In our tests on 54 crystals with direct gaps over 1.2 eV, it missed the refractive index measured below the gap by 3% on average, while Abbe numbers were about a quarter too high, and absorption near the edge was often only half the measured."}, "notes": ["If p, d or f levels of Te form a band edge, spin–orbit coupling mixes them, which can shrink the spread between polarisations.", "The onsets share the error of HSE06's gap. In our tests on 150 semiconductors to which it gave 1 to 4 eV, HSE06 missed the measured gap by 0.3 eV on average, and was up to about 1 eV too narrow in ionic ones.", "Coordinates of k are in the reciprocal axes of the conventional cell.", "The remaining notes are on the crystal's structure and ground state.", "The gap in r²SCAN+rVV10 is typically 20 to 30% too narrow, by our tests.", "With spin–orbit coupling a gap in r²SCAN+rVV10 is usually too narrow, so it needn't be nearer the real one than the gap without."], "caution": "Some of these results are doubtful; see the notes after them.", "structure": {"cell": {"a": 4.314, "c": 23.535}, "sites": [["K", "3a", 0, 0, 0], ["Y", "3a", 0, 0, 0.4894], ["Te", "3a", 0, 0, 0.2324], ["Se", "3a", 0, 0, 0.7592]], "relaxed_in": "r²SCAN+rVV10", "starting_structure": "a calculated one from the Open Quantum Materials Database"}, "values": {"refractive_index_at_long_wavelengths": 2.39, "electronic_permittivity": 5.69, "refractive_index_at_589_nm": 2.6, "refractive_index_at_589_nm_by_polarisation": {"across c": 2.68, "along c": 2.44}, "birefringence_at_long_wavelengths": 0.143, "birefringence_at_589_nm": 0.241, "abbe_number": null, "onset_of_direct_absorption_at_1_per_μm_eV": 3.05, "onset_above_band_gap_eV": 0.95, "onset_of_direct_absorption_at_10_per_μm_eV": 3.12, "direct_absorption_at_589_nm_per_μm": 0, "efficiency_of_an_ideal_solar_cell_0.5_μm_thick_by_direct_absorption_percent": 2.6}, "ground_state": {"method": "r²SCAN+rVV10", "program": "dft", "energy_above_hull_meV_per_atom": 15, "magnetic_order": "none"}, "notes_on_the_results": {"notes": ["Every transition is moved up by 0.47 eV, which makes the least direct gap 3.05 eV, as in HSE06. The band gap in HSE06 is 2.09 eV, and without phonons nothing is absorbed between the two.", "The transition across r²SCAN+rVV10's least direct gap, at the zone-boundary point k = (0, 0.5, 1), is allowed: its Kane energy 2|p|²/m is 1.91 eV, as a mean over polarisations (2.9 across c and 0.00 along c).", "Some polarisation reaches 1 per μm at 3.05 eV, and at 3.32 eV all of them do, a spread of 0.27 eV. By axis, it is first reached at 3.05 eV across c and 3.32 eV along c.", "Up to 10 eV, the mean ε₂, smoothed by 0.1 eV, has peaks of 9.3 at 3.4 eV, 7.9 at 5.8 eV, 8.1 at 6.4 eV and 7.6 at 7.2 eV.", "The mean index rises by 0.2271 from 656 to 486 nm, for an Abbe number of 7.1, which doesn't count, since with phonons the crystal would absorb some of that light across its indirect gap.", "Sunlight (AM1.5G) offers 12.6 mA/cm² above the band gap of 2.09 eV, of which a film 500 nm thick on a mirror, with no reflection at its front, absorbs 1.6 by direct transitions. With only the radiative loss of a perfect absorber with that gap, a film's efficiency would be 2.6%. With so indirect a gap a real film also absorbs with a phonon's help, as silicon does, and could be far more efficient.", "Spin–orbit coupling, which is left out, narrows the least direct gap by 0.11 eV, and may move the onsets by as much."]}, "run_times": {"this_property": ["HSE06 single point with band energies (4 atoms, 81 k-points, bands at 3 k-points): 17 s on 16 vCPUs (Intel Xeon).", "r²SCAN+rVV10 single point with independent-particle optics (4 atoms, 196 k-points, 54 bands, k·p interpolation between the k-points): 31 s on 4 vCPUs (Intel Xeon).", "r²SCAN+rVV10 single point with independent-particle optics (4 atoms, 196 k-points, 1 k-point for the optics, 15 empty bands): 22 s on 4 vCPUs (Intel Xeon).", "Together these used 8.1 vCPU-minutes."]}}